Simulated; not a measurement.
{"material": "amorphous Pr₂Zr₂O₇ on 4H-SiC", "family": "amorphous insulators on GaN and silicon carbide", "design": {"channel": "4H-SiC", "host": "Zr", "guest": "Pr", "share": 0.5, "nitrogen": 0}, "what": "one periodic stack of partly crystallised Pr₂Zr₂O₇ and 4H-SiC(0001), with two interfaces", "formula": "Pr16Zr16C120H24O68Si120", "method": "Quenched from the melt with the learned potential PET-MAD, and partly relaxed in r²SCAN (our DFT code) with the channel's inner planes held. The barriers use this stack's line-up, HSE06 edges for the channel, and dielectric-dependent PBE0 edges for the vibrating glass. The channel is two mirrored halves, whose backs are capped with hydrogen and face each other across a gap.", "check_against_measurements": {"summary": "Barriers for holes were compared with 18 photoemission values from three groups, mostly of simple oxides on GaN. A change of insulator within one group's values was 0.63 eV off, against 1.03 eV for predicting no change, but among the metal oxides alone it was hardly better than predicting no change. Barriers for electrons failed the same check (1.6 eV off, no better than no change), and oxynitrides, the interface's own dipole and the other properties are unchecked.", "properties": {"barrier for holes": {"bar": "missed, with an error in a change of 0.63 eV, where 0.5 was allowed and predicting no change gives 1.03", "least_change_taken_as_resolved": "0.65 eV"}}, "failed": {"barrier for electrons": "an error in a change of 1.63 eV, against a bar of 0.50 and 1.60 for predicting no change"}}, "known_limit": "Against 12 measured cases on GaN and SiC, ten of this method's conduction edges were within about 0.8 eV, as often high as low. MgO's was about 3 eV too low, and that of an oxide of Al and Ti 1.5 eV too high. So a change in the barrier for electrons between insulators was no better than predicting none. Where our DFT code holds a lanthanide's 4f shell in the core, it uses pslibrary's PAW files with an added f projector. That projector was set by agreement with VASP, so a repeat in VASP isn't wholly independent.", "caveats": ["The learned potential treated Pr as La. DFT has Pr with its 4f shell in the core, so the edges leave out any 4f levels.", "By our own rule, a cell is partly crystallised if its cations' strongest Bragg peak is over half a perfect crystal's. Glassy ones have 0.15 to 0.4 of it, and some lie between.", "The hybrid's gaps of these glasses can miss those of real films by about 2 eV either way. Silica's is 9.9 eV against a measured 8.9 (Afanas'ev and Stesmans, 2000), and MgO's barriers on GaN are 2.3 eV for holes and 0.1 for electrons, against a measured 1.2 and 2.8 (Supardan and colleagues, 2019)."], "quench_ps": 13.8, "partly_crystallised": true, "strongest_bragg_peak_of_the_cations": 0.576, "barriers_ev": {"electrons": 0.602, "holes": 1.812}, "r2scan_gap_at_one_k_point_ev": 2.066, "largest_force_left_ev_angstrom": 0.313, "structure_from_learned_potential": {"lattice_angstrom": [[9.228, 5.328, 0.0], [-9.228, 5.328, 0.0], [0.0, 0.0, 44.977]], "sites_fractional": [["Si", 0.9996, 0.5001, 0.6089], ["Si", 0.1673, 0.8348, 0.6094], ["Si", 0.9983, 0.0009, 0.6101], ["Si", 0.1657, 0.3347, 0.6104], ["Si", 0.3331, 0.6654, 0.6103], ["Si", 0.3344, 0.1646, 0.6095], ["Si", 0.4974, 0.4995, 0.6085], ["Si", 0.6676, 0.8371, 0.6091], ["Si", 0.5004, 0.9999, 0.6095], ["Si", 0.6662, 0.3347, 0.6091], ["Si", 0.833, 0.6672, 0.609], ["Si", 0.8331, 0.171, 0.6092], ["C", 0.1674, 0.6682, 0.5962], ["C", 0.3334, 0.9994, 0.5953], ["C", 0.167, 0.1668, 0.5969], ["C", 0.3323, 0.4997, 0.5953], ["C", 0.4994, 0.8331, 0.5959], ["C", 0.4988, 0.3333, 0.5956], ["C", 0.6659, 0.6673, 0.5958], ["C", 0.834, 0.0028, 0.5956], ["C", 0.6648, 0.1679, 0.5955], ["C", 0.8325, 0.5009, 0.5953], ["C", 0.9998, 0.8342, 0.5959], ["C", 0.0011, 0.3349, 0.5952], ["Si", 0.167, 0.667, 0.5537], ["Si", 0.3332, 0.9998, 0.5533], ["Si", 0.1665, 0.1667, 0.5539], ["Si", 0.3329, 0.4999, 0.5534], ["Si", 0.4997, 0.8332, 0.5536], ["Si", 0.4996, 0.3331, 0.5533], ["Si", 0.6664, 0.6668, 0.5534], ["Si", 0.8336, 0.0006, 0.5535], ["Si", 0.6662, 0.1669, 0.5534], ["Si", 0.8331, 0.5, 0.5532], ["Si", 0.0, 0.8335, 0.5535], ["Si", 0.0004, 0.3336, 0.5534], ["C", 0.1667, 0.5, 0.5394], ["C", 0.3333, 0.8333, 0.5394], ["C", 0.1667, 1.0, 0.5394], ["C", 0.3333, 0.3333, 0.5394], ["C", 0.5, 0.6667, 0.5394], ["C", 0.5, 0.1667, 0.5394], ["C", 0.6667, 0.5, 0.5394], ["C", 0.8333, 0.8333, 0.5394], ["C", 0.6667, 1.0, 0.5394], ["C", 0.8333, 0.3333, 0.5394], ["C", 0.0, 0.6667, 0.5394], ["C", 0.0, 0.1667, 0.5394], ["Si", 0.1667, 0.5, 0.4973], ["Si", 0.3333, 0.8333, 0.4973], ["Si", 0.1667, 1.0, 0.4973], ["Si", 0.3333, 0.3333, 0.4973], ["Si", 0.5, 0.6667, 0.4973], ["Si", 0.5, 0.1667, 0.4973], ["Si", 0.6667, 0.5, 0.4973], ["Si", 0.8333, 0.8333, 0.4973], ["Si", 0.6667, 1.0, 0.4973], ["Si", 0.8333, 0.3333, 0.4973], ["Si", 0.0, 0.6667, 0.4973], ["Si", 0.0, 0.1667, 0.4973], ["C", 0.1667, 0.6667, 0.4833], ["C", 0.3333, 0.0, 0.4833], ["C", 0.1667, 0.1667, 0.4833], ["C", 0.3333, 0.5, 0.4833], ["C", 0.5, 0.8333, 0.4833], ["C", 0.5, 0.3333, 0.4833], ["C", 0.6667, 0.6667, 0.4833], ["C", 0.8333, 0.0, 0.4833], ["C", 0.6667, 0.1667, 0.4833], ["C", 0.8333, 0.5, 0.4833], ["C", 0.0, 0.8333, 0.4833], ["C", 0.0, 0.3333, 0.4833], ["Si", 0.1667, 0.6667, 0.4413], ["Si", 0.3333, 0.0, 0.4413], ["Si", 0.1667, 0.1667, 0.4413], ["Si", 0.3333, 0.5, 0.4413], ["Si", 0.5, 0.8333, 0.4413], ["Si", 0.5, 0.3333, 0.4413], ["Si", 0.6667, 0.6667, 0.4413], ["Si", 0.8333, 0.0, 0.4413], ["Si", 0.6667, 0.1667, 0.4413], ["Si", 0.8333, 0.5, 0.4413], ["Si", 0.0, 0.8333, 0.4413], ["Si", 0.0, 0.3333, 0.4413], ["C", 1.0, 0.5, 0.4275], ["C", 0.1667, 0.8333, 0.4275], ["C", 0.0, 0.0, 0.4275], ["C", 0.1667, 0.3333, 0.4275], ["C", 0.3333, 0.6667, 0.4275], ["C", 0.3333, 0.1667, 0.4275], ["C", 0.5, 0.5, 0.4275], ["C", 0.6667, 0.8333, 0.4275], ["C", 0.5, 1.0, 0.4275], ["C", 0.6667, 0.3333, 0.4275], ["C", 0.8333, 0.6667, 0.4275], ["C", 0.8333, 0.1667, 0.4275], ["Si", 1.0, 0.5, 0.3854], ["Si", 0.1667, 0.8333, 0.3854], ["Si", 0.0, 0.0, 0.3854], ["Si", 0.1667, 0.3333, 0.3854], ["Si", 0.3333, 0.6667, 0.3854], ["Si", 0.3333, 0.1667, 0.3854], ["Si", 0.5, 0.5, 0.3854], ["Si", 0.6667, 0.8333, 0.3854], ["Si", 0.5, 1.0, 0.3854], ["Si", 0.6667, 0.3333, 0.3854], ["Si", 0.8333, 0.6667, 0.3854], ["Si", 0.8333, 0.1667, 0.3854], ["C", 0.1667, 0.6667, 0.3714], ["C", 0.3333, 0.0, 0.3714], ["C", 0.1667, 0.1667, 0.3714], ["C", 0.3333, 0.5, 0.3714], ["C", 0.5, 0.8333, 0.3714], ["C", 0.5, 0.3333, 0.3714], ["C", 0.6667, 0.6667, 0.3714], ["C", 0.8333, 0.0, 0.3714], ["C", 0.6667, 0.1667, 0.3714], ["C", 0.8333, 0.5, 0.3714], ["C", 0.0, 0.8333, 0.3714], ["C", 0.0, 0.3333, 0.3714], ["H", 0.1667, 0.6667, 0.3476], ["H", 0.3333, 0.0, 0.3476], ["H", 0.1667, 0.1667, 0.3476], ["H", 0.3333, 0.5, 0.3476], ["H", 0.5, 0.8333, 0.3476], ["H", 0.5, 0.3333, 0.3476], ["H", 0.6667, 0.6667, 0.3476], ["H", 0.8333, 0.0, 0.3476], ["H", 0.6667, 0.1667, 0.3476], ["H", 0.8333, 0.5, 0.3476], ["H", 0.0, 0.8333, 0.3476], ["H", 0.0, 0.3333, 0.3476], ["Si", 0.9957, 0.4998, 0.9997], ["Si", 0.1675, 0.8391, 0.998], ["Si", 0.9981, 0.0007, 1.0], ["Si", 0.165, 0.3379, 0.0018], ["Si", 0.3331, 0.6684, 0.9993], ["Si", 0.3303, 0.1707, 0.9983], ["Si", 0.4989, 0.5027, 0.9976], ["Si", 0.67, 0.8387, 0.9993], ["Si", 0.5003, 0.0035, 0.9983], ["Si", 0.6666, 0.331, 0.9996], ["Si", 0.8321, 0.6699, 0.9982], ["Si", 0.8393, 0.1706, 0.0015], ["C", 0.1659, 0.6701, 0.0129], ["C", 0.3334, 0.0043, 0.0128], ["C", 0.1654, 0.1688, 0.0141], ["C", 0.3353, 0.5034, 0.0141], ["C", 0.5006, 0.8362, 0.0131], ["C", 0.4992, 0.3355, 0.0127], ["C", 0.6657, 0.6686, 0.0129], ["C", 0.8337, 0.0012, 0.0151], ["C", 0.6675, 0.1664, 0.0142], ["C", 0.8304, 0.5024, 0.0135], ["C", 0.9999, 0.8332, 0.0135], ["C", 0.0006, 0.3385, 0.0156], ["Si", 0.1665, 0.6675, 0.0552], ["Si", 0.3334, 0.0008, 0.0551], ["Si", 0.1662, 0.1663, 0.0558], ["Si", 0.3344, 0.501, 0.0558], ["Si", 0.5003, 0.8341, 0.0553], ["Si", 0.4997, 0.3338, 0.0551], ["Si", 0.6664, 0.6667, 0.0552], ["Si", 0.8336, 0.9998, 0.0562], ["Si", 0.6664, 0.1662, 0.0558], ["Si", 0.8328, 0.5008, 0.0555], ["Si", 1.0, 0.8333, 0.0555], ["Si", 0.0, 0.3345, 0.0566], ["C", 0.1667, 0.5, 0.0699], ["C", 0.3333, 0.8333, 0.0699], ["C", 0.1667, 1.0, 0.0699], ["C", 0.3333, 0.3333, 0.0699], ["C", 0.5, 0.6667, 0.0699], ["C", 0.5, 0.1667, 0.0699], ["C", 0.6667, 0.5, 0.0699], ["C", 0.8333, 0.8333, 0.0699], ["C", 0.6667, 1.0, 0.0699], ["C", 0.8333, 0.3333, 0.0699], ["C", 0.0, 0.6667, 0.0699], ["C", 0.0, 0.1667, 0.0699], ["Si", 0.1667, 0.5, 0.112], ["Si", 0.3333, 0.8333, 0.112], ["Si", 0.1667, 1.0, 0.112], ["Si", 0.3333, 0.3333, 0.112], ["Si", 0.5, 0.6667, 0.112], ["Si", 0.5, 0.1667, 0.112], ["Si", 0.6667, 0.5, 0.112], ["Si", 0.8333, 0.8333, 0.112], ["Si", 0.6667, 1.0, 0.112], ["Si", 0.8333, 0.3333, 0.112], ["Si", 0.0, 0.6667, 0.112], ["Si", 0.0, 0.1667, 0.112], ["C", 0.1667, 0.6667, 0.126], ["C", 0.3333, 0.0, 0.126], ["C", 0.1667, 0.1667, 0.126], ["C", 0.3333, 0.5, 0.126], ["C", 0.5, 0.8333, 0.126], ["C", 0.5, 0.3333, 0.126], ["C", 0.6667, 0.6667, 0.126], ["C", 0.8333, 0.0, 0.126], ["C", 0.6667, 0.1667, 0.126], ["C", 0.8333, 0.5, 0.126], ["C", 0.0, 0.8333, 0.126], ["C", 0.0, 0.3333, 0.126], ["Si", 0.1667, 0.6667, 0.168], ["Si", 0.3333, 0.0, 0.168], ["Si", 0.1667, 0.1667, 0.168], ["Si", 0.3333, 0.5, 0.168], ["Si", 0.5, 0.8333, 0.168], ["Si", 0.5, 0.3333, 0.168], ["Si", 0.6667, 0.6667, 0.168], ["Si", 0.8333, 0.0, 0.168], ["Si", 0.6667, 0.1667, 0.168], ["Si", 0.8333, 0.5, 0.168], ["Si", 0.0, 0.8333, 0.168], ["Si", 0.0, 0.3333, 0.168], ["C", 1.0, 0.5, 0.1818], ["C", 0.1667, 0.8333, 0.1818], ["C", 0.0, 0.0, 0.1818], ["C", 0.1667, 0.3333, 0.1818], ["C", 0.3333, 0.6667, 0.1818], ["C", 0.3333, 0.1667, 0.1818], ["C", 0.5, 0.5, 0.1818], ["C", 0.6667, 0.8333, 0.1818], ["C", 0.5, 1.0, 0.1818], ["C", 0.6667, 0.3333, 0.1818], ["C", 0.8333, 0.6667, 0.1818], ["C", 0.8333, 0.1667, 0.1818], ["Si", 1.0, 0.5, 0.2239], ["Si", 0.1667, 0.8333, 0.2239], ["Si", 0.0, 0.0, 0.2239], ["Si", 0.1667, 0.3333, 0.2239], ["Si", 0.3333, 0.6667, 0.2239], ["Si", 0.3333, 0.1667, 0.2239], ["Si", 0.5, 0.5, 0.2239], ["Si", 0.6667, 0.8333, 0.2239], ["Si", 0.5, 1.0, 0.2239], ["Si", 0.6667, 0.3333, 0.2239], ["Si", 0.8333, 0.6667, 0.2239], ["Si", 0.8333, 0.1667, 0.2239], ["C", 0.1667, 0.6667, 0.2379], ["C", 0.3333, 0.0, 0.2379], ["C", 0.1667, 0.1667, 0.2379], ["C", 0.3333, 0.5, 0.2379], ["C", 0.5, 0.8333, 0.2379], ["C", 0.5, 0.3333, 0.2379], ["C", 0.6667, 0.6667, 0.2379], ["C", 0.8333, 0.0, 0.2379], ["C", 0.6667, 0.1667, 0.2379], ["C", 0.8333, 0.5, 0.2379], ["C", 0.0, 0.8333, 0.2379], ["C", 0.0, 0.3333, 0.2379], ["H", 0.1667, 0.6667, 0.2617], ["H", 0.3333, 0.0, 0.2617], ["H", 0.1667, 0.1667, 0.2617], ["H", 0.3333, 0.5, 0.2617], ["H", 0.5, 0.8333, 0.2617], ["H", 0.5, 0.3333, 0.2617], ["H", 0.6667, 0.6667, 0.2617], ["H", 0.8333, 0.0, 0.2617], ["H", 0.6667, 0.1667, 0.2617], ["H", 0.8333, 0.5, 0.2617], ["H", 0.0, 0.8333, 0.2617], ["H", 0.0, 0.3333, 0.2617], ["Zr", 0.2284, 0.2829, 0.9313], ["O", 0.0922, 0.7286, 0.8203], ["O", 0.116, 0.2521, 0.8572], ["Zr", 0.0778, 0.4168, 0.868], ["O", 0.3192, 0.3149, 0.7588], ["Zr", 0.1487, 0.6756, 0.7263], ["Pr", 0.1396, 0.6478, 0.9319], ["O", 0.14, 0.5087, 0.7041], ["O", 0.8598, 0.1738, 0.9662], ["O", 0.2534, 0.937, 0.8704], ["O", 0.1644, 0.3437, 0.9662], ["O", 0.1729, 0.9767, 0.6992], ["O", 0.6651, 0.3462, 0.6461], ["Zr", 0.2262, 0.1572, 0.7291], ["O", 0.2544, 0.537, 0.8399], ["O", 0.8706, 0.8678, 0.7722], ["Zr", 0.0579, 0.784, 0.8632], ["O", 0.1687, 0.3434, 0.6467], ["Pr", 0.3807, 0.7859, 0.8572], ["O", 0.1699, 0.8483, 0.6468], ["Pr", 0.5077, 0.7036, 0.9265], ["O", 0.3274, 0.3324, 0.6962], ["O", 0.7804, 0.2174, 0.778], ["O", 0.8333, 0.6706, 0.6463], ["O", 0.9849, 0.4945, 0.964], ["Pr", 0.9207, 0.4754, 0.7959], ["O", 0.9053, 0.3742, 0.8407], ["O", 0.7115, 0.4556, 0.8766], ["O", 0.08, 0.0818, 0.9196], ["O", 0.78, 0.9034, 0.9094], ["Zr", 0.2814, 0.498, 0.678], ["Zr", 0.8451, 0.4663, 0.6759], ["O", 0.4979, 0.5066, 0.961], ["O", 0.4039, 0.3114, 0.908], ["O", 0.3344, 0.8364, 0.7076], ["O", 0.667, 0.5027, 0.6933], ["O", 0.1805, 0.0287, 0.7695], ["O", 0.8077, 0.3143, 0.7049], ["Pr", 0.6551, 0.4446, 0.9268], ["Pr", 0.6845, 0.7374, 0.8156], ["O", 0.6674, 0.3179, 0.9639], ["Pr", 0.3936, 0.4282, 0.8634], ["O", 0.6719, 0.8373, 0.6457], ["Pr", 0.7103, 0.0869, 0.9302], ["Zr", 0.9193, 0.8827, 0.9357], ["O", 0.0113, 0.6892, 0.7572], ["O", 0.8074, 0.6249, 0.7973], ["O", 0.1068, 0.6244, 0.8788], ["Zr", 0.0253, 0.836, 0.7908], ["O", 0.4835, 0.6478, 0.6993], ["Pr", 0.8982, 0.0488, 0.8648], ["Pr", 0.9454, 0.1317, 0.7713], ["O", 0.3325, 0.667, 0.9631], ["Zr", 0.663, 0.2025, 0.7408], ["O", 0.9918, 0.9918, 0.647], ["Pr", 0.7432, 0.6259, 0.7463], ["Pr", 0.3064, 0.5035, 0.7875], ["Zr", 0.3506, 0.9759, 0.6766], ["O", 0.5049, 0.0537, 0.7683], ["Pr", 0.4424, 0.2411, 0.7916], ["O", 0.2703, 0.672, 0.7587], ["O", 0.5267, 0.6764, 0.8704], ["O", 0.6458, 0.0416, 0.8568], ["O", 0.2288, 0.4496, 0.9054], ["O", 0.5984, 0.2231, 0.8262], ["O", 0.4652, 0.4441, 0.8156], ["O", 0.5082, 0.8404, 0.8075], ["O", 0.7145, 0.0399, 0.7286], ["O", 0.8212, 0.8211, 0.6979], ["Zr", 0.4881, 0.3239, 0.6758], ["O", 0.3991, 0.8283, 0.9091], ["O", 0.4958, 0.4971, 0.6461], ["O", 0.9829, 0.7827, 0.9066], ["O", 0.0421, 0.1434, 0.7223], ["O", 0.9888, 0.4976, 0.645], ["O", 0.4709, 0.1625, 0.7034], ["O", 0.3185, 0.1778, 0.962], ["O", 0.8823, 0.2554, 0.8913], ["Zr", 0.9982, 0.842, 0.6752], ["O", 0.9553, 0.8727, 0.8367], ["O", 0.0674, 0.3738, 0.7815], ["O", 0.5001, 0.0084, 0.9622], ["O", 0.3298, 0.6517, 0.6464], ["O", 0.1683, 0.8488, 0.9614], ["O", 0.4915, 0.9937, 0.6459], ["O", 0.3525, 0.1613, 0.6464], ["O", 0.591, 0.1945, 0.9057], ["Pr", 0.3518, 0.0381, 0.922], ["O", 0.6472, 0.37, 0.7577], ["Zr", 0.7124, 0.2751, 0.8667], ["Zr", 0.6373, 0.0576, 0.811], ["Zr", 0.6445, 0.6796, 0.6737], ["O", 0.9761, 0.6593, 0.697], ["O", 0.6843, 0.8514, 0.9631], ["O", 0.8292, 0.1788, 0.6448], ["Pr", 0.5079, 0.8278, 0.7466], ["Pr", 0.8582, 0.0892, 0.6859], ["O", 0.8076, 0.0205, 0.8142], ["O", 0.5679, 0.6657, 0.7676], ["O", 0.832, 0.6832, 0.9615]]}, "structure_after_r2scan": {"lattice_angstrom": [[9.228, 5.328, 0.0], [-9.228, 5.328, 0.0], [0.0, 0.0, 44.977]], "sites_fractional": [["Si", 0.9985, 0.4992, 0.6089], ["Si", 0.1661, 0.8333, 0.6091], ["Si", 0.9972, 0.9996, 0.6104], ["Si", 0.1639, 0.3329, 0.6103], ["Si", 0.3316, 0.6638, 0.61], ["Si", 0.3334, 0.1636, 0.6096], ["Si", 0.4955, 0.4976, 0.6084], ["Si", 0.6668, 0.8368, 0.6089], ["Si", 0.4992, 0.9984, 0.6093], ["Si", 0.6651, 0.333, 0.6091], ["Si", 0.832, 0.6659, 0.6088], ["Si", 0.8322, 0.1696, 0.6095], ["C", 0.1663, 0.6671, 0.596], ["C", 0.3323, 0.9984, 0.5953], ["C", 0.166, 0.1655, 0.5969], ["C", 0.3309, 0.498, 0.5952], ["C", 0.4983, 0.8319, 0.5957], ["C", 0.4979, 0.3321, 0.5955], ["C", 0.6646, 0.6662, 0.5958], ["C", 0.8335, 0.0018, 0.5955], ["C", 0.6641, 0.1664, 0.5955], ["C", 0.8314, 0.4995, 0.5952], ["C", 0.999, 0.8335, 0.5958], ["C", 0.9999, 0.3339, 0.5951], ["Si", 0.1668, 0.6668, 0.5536], ["Si", 0.333, 0.9996, 0.5533], ["Si", 0.1663, 0.1663, 0.554], ["Si", 0.3326, 0.4995, 0.5534], ["Si", 0.4995, 0.8329, 0.5536], ["Si", 0.4994, 0.3328, 0.5533], ["Si", 0.6661, 0.6664, 0.5534], ["Si", 0.8336, 0.0005, 0.5536], ["Si", 0.6661, 0.1666, 0.5535], ["Si", 0.8329, 0.4997, 0.5532], ["Si", 0.9999, 0.8335, 0.5535], ["Si", 0.0002, 0.3334, 0.5535], ["C", 0.1667, 0.5, 0.5394], ["C", 0.3333, 0.8333, 0.5394], ["C", 0.1667, 1.0, 0.5394], ["C", 0.3333, 0.3333, 0.5394], ["C", 0.5, 0.6667, 0.5394], ["C", 0.5, 0.1667, 0.5394], ["C", 0.6667, 0.5, 0.5394], ["C", 0.8333, 0.8333, 0.5394], ["C", 0.6667, 1.0, 0.5394], ["C", 0.8333, 0.3333, 0.5394], ["C", 0.0, 0.6667, 0.5394], ["C", 0.0, 0.1667, 0.5394], ["Si", 0.1667, 0.5, 0.4973], ["Si", 0.3333, 0.8333, 0.4973], ["Si", 0.1667, 1.0, 0.4973], ["Si", 0.3333, 0.3333, 0.4973], ["Si", 0.5, 0.6667, 0.4973], ["Si", 0.5, 0.1667, 0.4973], ["Si", 0.6667, 0.5, 0.4973], ["Si", 0.8333, 0.8333, 0.4973], ["Si", 0.6667, 1.0, 0.4973], ["Si", 0.8333, 0.3333, 0.4973], ["Si", 0.0, 0.6667, 0.4973], ["Si", 0.0, 0.1667, 0.4973], ["C", 0.1667, 0.6667, 0.4833], ["C", 0.3333, 0.0, 0.4833], ["C", 0.1667, 0.1667, 0.4833], ["C", 0.3333, 0.5, 0.4833], ["C", 0.5, 0.8333, 0.4833], ["C", 0.5, 0.3333, 0.4833], ["C", 0.6667, 0.6667, 0.4833], ["C", 0.8333, 0.0, 0.4833], ["C", 0.6667, 0.1667, 0.4833], ["C", 0.8333, 0.5, 0.4833], ["C", 0.0, 0.8333, 0.4833], ["C", 0.0, 0.3333, 0.4833], ["Si", 0.1667, 0.6667, 0.4413], ["Si", 0.3333, 0.0, 0.4413], ["Si", 0.1667, 0.1667, 0.4413], ["Si", 0.3333, 0.5, 0.4413], ["Si", 0.5, 0.8333, 0.4413], ["Si", 0.5, 0.3333, 0.4413], ["Si", 0.6667, 0.6667, 0.4413], ["Si", 0.8333, 0.0, 0.4413], ["Si", 0.6667, 0.1667, 0.4413], ["Si", 0.8333, 0.5, 0.4413], ["Si", 0.0, 0.8333, 0.4413], ["Si", 0.0, 0.3333, 0.4413], ["C", 1.0, 0.5, 0.4275], ["C", 0.1667, 0.8333, 0.4275], ["C", 0.0, 0.0, 0.4275], ["C", 0.1667, 0.3333, 0.4275], ["C", 0.3333, 0.6667, 0.4275], ["C", 0.3333, 0.1667, 0.4275], ["C", 0.5, 0.5, 0.4275], ["C", 0.6667, 0.8333, 0.4275], ["C", 0.5, 1.0, 0.4275], ["C", 0.6667, 0.3333, 0.4275], ["C", 0.8333, 0.6667, 0.4275], ["C", 0.8333, 0.1667, 0.4275], ["Si", 1.0, 0.5, 0.3854], ["Si", 0.1667, 0.8333, 0.3854], ["Si", 0.0, 0.0, 0.3854], ["Si", 0.1667, 0.3333, 0.3854], ["Si", 0.3333, 0.6667, 0.3854], ["Si", 0.3333, 0.1667, 0.3854], ["Si", 0.5, 0.5, 0.3854], ["Si", 0.6667, 0.8333, 0.3854], ["Si", 0.5, 1.0, 0.3854], ["Si", 0.6667, 0.3333, 0.3854], ["Si", 0.8333, 0.6667, 0.3854], ["Si", 0.8333, 0.1667, 0.3854], ["C", 0.1667, 0.6667, 0.3714], ["C", 0.3333, 0.0, 0.3714], ["C", 0.1667, 0.1667, 0.3714], ["C", 0.3333, 0.5, 0.3714], ["C", 0.5, 0.8333, 0.3714], ["C", 0.5, 0.3333, 0.3714], ["C", 0.6667, 0.6667, 0.3714], ["C", 0.8333, 0.0, 0.3714], ["C", 0.6667, 0.1667, 0.3714], ["C", 0.8333, 0.5, 0.3714], ["C", 0.0, 0.8333, 0.3714], ["C", 0.0, 0.3333, 0.3714], ["H", 0.1667, 0.6667, 0.3476], ["H", 0.3333, 0.0, 0.3476], ["H", 0.1667, 0.1667, 0.3476], ["H", 0.3333, 0.5, 0.3476], ["H", 0.5, 0.8333, 0.3476], ["H", 0.5, 0.3333, 0.3476], ["H", 0.6667, 0.6667, 0.3476], ["H", 0.8333, 0.0, 0.3476], ["H", 0.6667, 0.1667, 0.3476], ["H", 0.8333, 0.5, 0.3476], ["H", 0.0, 0.8333, 0.3476], ["H", 0.0, 0.3333, 0.3476], ["Si", 0.9974, 0.4962, 0.0006], ["Si", 0.1699, 0.8338, 0.9985], ["Si", 0.0035, 0.0013, 0.008], ["Si", 0.1705, 0.3376, 0.0013], ["Si", 0.3301, 0.6638, 0.9997], ["Si", 0.3397, 0.169, 0.9978], ["Si", 0.5024, 0.5033, 0.9977], ["Si", 0.669, 0.8326, 0.9999], ["Si", 0.4994, 0.9975, 0.9986], ["Si", 0.6709, 0.3301, 0.9982], ["Si", 0.8325, 0.667, 0.9986], ["Si", 0.846, 0.1702, 0.0], ["C", 0.1656, 0.6666, 0.0138], ["C", 0.3348, 0.0008, 0.0131], ["C", 0.1714, 0.1683, 0.0136], ["C", 0.3368, 0.5014, 0.014], ["C", 0.5007, 0.8319, 0.013], ["C", 0.504, 0.3356, 0.0122], ["C", 0.668, 0.667, 0.0136], ["C", 0.8353, 0.9989, 0.0148], ["C", 0.6715, 0.164, 0.0128], ["C", 0.8322, 0.5008, 0.0134], ["C", 0.0022, 0.8327, 0.0133], ["C", 0.0046, 0.3348, 0.0154], ["Si", 0.1669, 0.6669, 0.0555], ["Si", 0.334, 0.0001, 0.0552], ["Si", 0.1683, 0.1673, 0.0565], ["Si", 0.3344, 0.5009, 0.0557], ["Si", 0.4998, 0.8326, 0.0553], ["Si", 0.5011, 0.334, 0.0548], ["Si", 0.666, 0.6656, 0.0555], ["Si", 0.8327, 0.9996, 0.0569], ["Si", 0.6674, 0.1664, 0.0551], ["Si", 0.8321, 0.4998, 0.0554], ["Si", 0.0002, 0.8324, 0.0565], ["Si", 0.0006, 0.3341, 0.0564], ["C", 0.1667, 0.5, 0.0699], ["C", 0.3333, 0.8333, 0.0699], ["C", 0.1667, 1.0, 0.0699], ["C", 0.3333, 0.3333, 0.0699], ["C", 0.5, 0.6667, 0.0699], ["C", 0.5, 0.1667, 0.0699], ["C", 0.6667, 0.5, 0.0699], ["C", 0.8333, 0.8333, 0.0699], ["C", 0.6667, 1.0, 0.0699], ["C", 0.8333, 0.3333, 0.0699], ["C", 0.0, 0.6667, 0.0699], ["C", 0.0, 0.1667, 0.0699], ["Si", 0.1667, 0.5, 0.112], ["Si", 0.3333, 0.8333, 0.112], ["Si", 0.1667, 1.0, 0.112], ["Si", 0.3333, 0.3333, 0.112], ["Si", 0.5, 0.6667, 0.112], ["Si", 0.5, 0.1667, 0.112], ["Si", 0.6667, 0.5, 0.112], ["Si", 0.8333, 0.8333, 0.112], ["Si", 0.6667, 1.0, 0.112], ["Si", 0.8333, 0.3333, 0.112], ["Si", 0.0, 0.6667, 0.112], ["Si", 0.0, 0.1667, 0.112], ["C", 0.1667, 0.6667, 0.126], ["C", 0.3333, 0.0, 0.126], ["C", 0.1667, 0.1667, 0.126], ["C", 0.3333, 0.5, 0.126], ["C", 0.5, 0.8333, 0.126], ["C", 0.5, 0.3333, 0.126], ["C", 0.6667, 0.6667, 0.126], ["C", 0.8333, 0.0, 0.126], ["C", 0.6667, 0.1667, 0.126], ["C", 0.8333, 0.5, 0.126], ["C", 0.0, 0.8333, 0.126], ["C", 0.0, 0.3333, 0.126], ["Si", 0.1667, 0.6667, 0.168], ["Si", 0.3333, 0.0, 0.168], ["Si", 0.1667, 0.1667, 0.168], ["Si", 0.3333, 0.5, 0.168], ["Si", 0.5, 0.8333, 0.168], ["Si", 0.5, 0.3333, 0.168], ["Si", 0.6667, 0.6667, 0.168], ["Si", 0.8333, 0.0, 0.168], ["Si", 0.6667, 0.1667, 0.168], ["Si", 0.8333, 0.5, 0.168], ["Si", 0.0, 0.8333, 0.168], ["Si", 0.0, 0.3333, 0.168], ["C", 1.0, 0.5, 0.1818], ["C", 0.1667, 0.8333, 0.1818], ["C", 0.0, 0.0, 0.1818], ["C", 0.1667, 0.3333, 0.1818], ["C", 0.3333, 0.6667, 0.1818], ["C", 0.3333, 0.1667, 0.1818], ["C", 0.5, 0.5, 0.1818], ["C", 0.6667, 0.8333, 0.1818], ["C", 0.5, 1.0, 0.1818], ["C", 0.6667, 0.3333, 0.1818], ["C", 0.8333, 0.6667, 0.1818], ["C", 0.8333, 0.1667, 0.1818], ["Si", 1.0, 0.5, 0.2239], ["Si", 0.1667, 0.8333, 0.2239], ["Si", 0.0, 0.0, 0.2239], ["Si", 0.1667, 0.3333, 0.2239], ["Si", 0.3333, 0.6667, 0.2239], ["Si", 0.3333, 0.1667, 0.2239], ["Si", 0.5, 0.5, 0.2239], ["Si", 0.6667, 0.8333, 0.2239], ["Si", 0.5, 1.0, 0.2239], ["Si", 0.6667, 0.3333, 0.2239], ["Si", 0.8333, 0.6667, 0.2239], ["Si", 0.8333, 0.1667, 0.2239], ["C", 0.1667, 0.6667, 0.2379], ["C", 0.3333, 0.0, 0.2379], ["C", 0.1667, 0.1667, 0.2379], ["C", 0.3333, 0.5, 0.2379], ["C", 0.5, 0.8333, 0.2379], ["C", 0.5, 0.3333, 0.2379], ["C", 0.6667, 0.6667, 0.2379], ["C", 0.8333, 0.0, 0.2379], ["C", 0.6667, 0.1667, 0.2379], ["C", 0.8333, 0.5, 0.2379], ["C", 0.0, 0.8333, 0.2379], ["C", 0.0, 0.3333, 0.2379], ["H", 0.1667, 0.6667, 0.2617], ["H", 0.3333, 0.0, 0.2617], ["H", 0.1667, 0.1667, 0.2617], ["H", 0.3333, 0.5, 0.2617], ["H", 0.5, 0.8333, 0.2617], ["H", 0.5, 0.3333, 0.2617], ["H", 0.6667, 0.6667, 0.2617], ["H", 0.8333, 0.0, 0.2617], ["H", 0.6667, 0.1667, 0.2617], ["H", 0.8333, 0.5, 0.2617], ["H", 0.0, 0.8333, 0.2617], ["H", 0.0, 0.3333, 0.2617], ["Zr", 0.1427, 0.2512, 0.9268], ["O", 0.0783, 0.7182, 0.8212], ["O", 0.0677, 0.222, 0.8675], ["Zr", 0.0212, 0.3934, 0.8687], ["O", 0.3363, 0.3078, 0.7622], ["Zr", 0.1453, 0.6722, 0.7252], ["Pr", 0.1203, 0.6259, 0.9314], ["O", 0.1329, 0.5053, 0.7023], ["O", 0.8758, 0.1645, 0.9649], ["O", 0.1981, 0.9059, 0.8756], ["O", 0.1807, 0.3364, 0.9654], ["O", 0.1689, 0.969, 0.6998], ["O", 0.663, 0.3434, 0.646], ["Zr", 0.2319, 0.153, 0.7325], ["O", 0.1955, 0.5038, 0.839], ["O", 0.8564, 0.8426, 0.7722], ["Zr", 0.0115, 0.7588, 0.863], ["O", 0.1653, 0.3384, 0.6466], ["Pr", 0.3454, 0.7658, 0.857], ["O", 0.1666, 0.8445, 0.6465], ["Pr", 0.4887, 0.7086, 0.9275], ["O", 0.3278, 0.3337, 0.6972], ["O", 0.7591, 0.2143, 0.7779], ["O", 0.8319, 0.6698, 0.6459], ["O", 0.9818, 0.4768, 0.9654], ["Pr", 0.9458, 0.4741, 0.7962], ["O", 0.8503, 0.3553, 0.84], ["O", 0.6112, 0.3984, 0.8742], ["O", 0.0459, 0.03, 0.9312], ["O", 0.735, 0.9103, 0.9085], ["Zr", 0.2787, 0.494, 0.6773], ["Zr", 0.8408, 0.4524, 0.6755], ["O", 0.5107, 0.5207, 0.9612], ["O", 0.323, 0.2828, 0.9083], ["O", 0.3306, 0.8261, 0.7059], ["O", 0.6668, 0.5018, 0.6915], ["O", 0.1556, 0.0136, 0.7687], ["O", 0.8055, 0.2918, 0.7021], ["Pr", 0.5616, 0.3793, 0.9274], ["Pr", 0.6676, 0.7234, 0.8101], ["O", 0.6739, 0.3149, 0.9622], ["Pr", 0.3442, 0.4108, 0.8634], ["O", 0.6718, 0.838, 0.6454], ["Pr", 0.6957, 0.1004, 0.9328], ["Zr", 0.8593, 0.8477, 0.9332], ["O", 0.007, 0.6811, 0.7582], ["O", 0.7621, 0.5634, 0.7949], ["O", 0.0439, 0.5937, 0.8802], ["Zr", 0.0215, 0.8329, 0.7907], ["O", 0.4822, 0.6494, 0.6975], ["Pr", 0.8376, 0.0205, 0.8621], ["Pr", 0.9157, 0.1088, 0.7684], ["O", 0.317, 0.6557, 0.9637], ["Zr", 0.6548, 0.186, 0.738], ["O", 0.9907, 0.9896, 0.6473], ["Pr", 0.7595, 0.6234, 0.7417], ["Pr", 0.2986, 0.4911, 0.785], ["Zr", 0.3479, 0.9723, 0.6761], ["O", 0.5003, 0.0185, 0.7627], ["Pr", 0.5373, 0.3425, 0.7925], ["O", 0.2607, 0.6533, 0.7566], ["O", 0.4648, 0.6468, 0.8767], ["O", 0.5978, 0.0079, 0.854], ["O", 0.1524, 0.4326, 0.9078], ["O", 0.5375, 0.1745, 0.8244], ["O", 0.4617, 0.4783, 0.8185], ["O", 0.4775, 0.8058, 0.8062], ["O", 0.7258, 0.0298, 0.7285], ["O", 0.8207, 0.8199, 0.6973], ["Zr", 0.4833, 0.3211, 0.6763], ["O", 0.3551, 0.8073, 0.9089], ["O", 0.4915, 0.4939, 0.646], ["O", 0.8841, 0.75, 0.8986], ["O", 0.0528, 0.1497, 0.7236], ["O", 0.9888, 0.4994, 0.6449], ["O", 0.4676, 0.1556, 0.7027], ["O", 0.3427, 0.1763, 0.9616], ["O", 0.8251, 0.2283, 0.8891], ["Zr", 0.9976, 0.8366, 0.6749], ["O", 0.9229, 0.8507, 0.8334], ["O", 0.0574, 0.3433, 0.7818], ["O", 0.4892, 0.9896, 0.9624], ["O", 0.3269, 0.6486, 0.6461], ["O", 0.1635, 0.8314, 0.9621], ["O", 0.4886, 0.9906, 0.6457], ["O", 0.35, 0.1593, 0.6465], ["O", 0.5399, 0.1608, 0.9058], ["Pr", 0.3067, 0.0034, 0.9243], ["O", 0.6561, 0.3695, 0.7468], ["Zr", 0.6504, 0.2392, 0.865], ["Zr", 0.5954, 0.0279, 0.8067], ["Zr", 0.6447, 0.6785, 0.6723], ["O", 0.9633, 0.6486, 0.6983], ["O", 0.686, 0.8443, 0.9633], ["O", 0.8305, 0.179, 0.6449], ["Pr", 0.5036, 0.8075, 0.7413], ["Pr", 0.8743, 0.0921, 0.6855], ["O", 0.7699, 0.9968, 0.8109], ["O", 0.5615, 0.6447, 0.7626], ["O", 0.8393, 0.6879, 0.9624]]}, "definitions": "The barrier for holes is the channel's valence edge less the insulator's, and that for electrons is the insulator's conduction edge less the channel's. By our own rule, the glass's valence edge passes over one filled level for every 20 anions, which in oxides usually puts it 0.2 to 0.7 eV under the highest, and with nitrogen can put it further. Its conduction edge passes over up to as many empty levels that are spread over fewer than ten atoms.", "run_times": ["r²SCAN and HSE06 on the channel's crystal in our DFT code (8 atoms): 8 s on 16 vCPUs (Intel Xeon).", "melt, quench and vibrations of the glass with PET-MAD, 6 runs (99 atoms): 1,091 to 2,233 s each on 4 vCPUs (AMD EPYC, Intel Xeon).", "r²SCAN relaxation of the glass in our DFT code, 6 runs (99 atoms): 152 to 2,165 s each on 16 vCPUs (AMD EPYC, Intel Xeon).", "levels of the glass in our DFT code, once with HSE06 and twice with dielectric-dependent PBE0, 6 runs (99 atoms): 219 to 411 s each on 16 vCPUs (AMD EPYC, Intel Xeon).", "melt and quench of the insulator on the channel with PET-MAD, 10 runs (268 atoms): 625 to 1,461 s each on 16 vCPUs (AMD EPYC, Intel Xeon).", "r²SCAN relaxation of the stack in our DFT code, 10 runs (364 atoms): 320 to 1,356 s each on 16 vCPUs (AMD EPYC, Intel Xeon)."]}